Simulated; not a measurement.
{"material": "amorphous SiO₂/largely crystalline HfO₂ with an oxide layer of 75% Na and 25% Sn", "family": "dipole layers between amorphous silica and largely crystalline hafnia", "design": {"dopant": "Sn", "codopant": "Na", "share": 75}, "added_cations_1e14_per_cm2": {"Na": 5.44, "Sn": 1.81}, "method": "Learned potentials made this structure. NEP89 quenched the two films, and PET-MAD relaxed them, and then, with every mass set to 25 u, melted the middle of the stack at 5000 K, held it at 3200 K for 4.5 ps, cooled it to 1400 K in 9 ps and then to 100 K, and relaxed it. r²SCAN at 500 eV (PAW, Γ point, dipole correction) then relaxed it for up to 12 steps, towards 0.12 eV/Å. Atoms tagged 0 stayed where the potentials put them, and those tagged 2 moved as one body. The undoped stacks' and crystalline oxides' values were calculated beforehand in the DFT code, with the same PAW files. A threshold shift is the vacuum step of a blank, which is the same stack with a layer of HfO₂, less this stack's.", "check_against_measurements": "This method missed its check: for six elements, differences between mean shifts were 0.32 V off, where 0.25 was allowed and predicting no change gives 0.44. That supports a large change's direction, and not its size. The other quantities are unchecked. No measured shift was compared for Na. No measured shift was compared for Sn.", "limits": "There is no silicon channel, gate metal or fixed charge, and the layer was put at the interface by hand. The potentials have no explicit long-range electrostatics. PET-MAD's energies favour large dipoles more than r²SCAN's do, so it probably exaggerates differences between layers. The slab's free faces can set its gap. The melt's height is fixed by an assumed volume for each oxide, which the added thickness mostly repeats.", "note": "This is one small glass. Its step scatters from glass to glass by 0.6 to 1.2 V, depending on the layer, so only the mean of many is a prediction. A state's shares are as the DFT code divides it among the atoms, and another division would give other shares.", "zero_of_the_shifts": "The blank only adds HfO₂ to HfO₂, which should shift nothing, yet its vacuum step lies 0.26 ± 0.05 V from that of the stack with no layer, for an unknown cause. So the zero of these shifts is unsure by about that much, and those from the blank were mostly more negative than the measured ones.", "threshold_shift_of_all_cells_V": {"mean": -1.238, "standard_error": 0.077, "cells": 121, "mean_from_the_stack_with_no_layer": -0.966}, "r2SCAN": {"vacuum_step_hafnia_less_silica_eV": 0.215, "slab_gap_eV": 3.271, "highest_filled_state_shares": {"O": 0.95, "Si": 0.0, "Hf": 0.04, "Na": 0.0, "Sn": 0.0}, "lowest_empty_state_shares": {"O": 0.58, "Si": 0.06, "Hf": 0.04, "Na": 0.08, "Sn": 0.25}, "threshold_shift_V": -1.838, "largest_force_left_eV_per_angstrom": 0.06, "dopants": {"Na": {"effective_coordination_number": 3.88, "oxygen_bond_angstrom": 2.345, "share_of_its_oxygens_on_Si": 0.45, "share_of_its_oxygens_on_Hf": 0.55}, "Sn": {"effective_coordination_number": 4.62, "oxygen_bond_angstrom": 2.009, "share_of_its_oxygens_on_Si": 0.33, "share_of_its_oxygens_on_Hf": 0.67}}, "Si_O_Si_bridges": 46, "oxygens_on_one_Si": 5, "O_O_bonds": 0}, "structure_from_the_learned_potentials": {"cell_angstrom": [10.5, 10.5, 28.0], "elements": "O Si O Si O O O Si Si Si Si O O O O O O O Si O O O O O O O O Si Si O O O Si Si Si Si O O O O O Si O Si Si O O Si O O O Si Si Si O O Si O O O O O O O O O O Si Si O O Si O O O O Hf O Hf O Hf O O O O O O O Hf O O O O Hf O Hf Hf Hf Hf Hf O O O O O O O O Hf Hf O O O O O O O O Hf Hf O O Hf O Hf O O Hf O Hf O Hf O O Hf O Hf O Hf Hf O Hf O O O Na Na Sn O O O O O O Na Na Na Sn Na", "tags": "111000110111011110001100110111010010110011110001111000000001000001000001122112111111121221121221221122221211112111222112122222222112112122121122111111111111111", "positions_angstrom": [[8.128, 4.285, 11.664], [4.046, 2.762, 11.864], [6.82, 2.84, 9.643], [8.991, 2.382, 6.232], [5.299, 9.043, 7.131], [9.316, 6.219, 5.146], [1.929, 0.532, 12.836], [8.394, 0.649, 12.008], [4.609, 7.704, 7.714], [1.915, 4.85, 11.298], [6.907, 3.198, 11.223], [1.835, 0.031, 10.304], [9.418, 9.768, 7.493], [2.743, 3.747, 12.173], [6.894, 5.783, 9.664], [2.465, 6.3, 11.732], [4.311, 5.195, 9.431], [3.86, 3.095, 8.019], [1.38, 1.75, 6.591], [6.755, 5.609, 5.138], [5.384, 3.694, 11.589], [4.869, 7.677, 9.291], [10.026, 8.776, 5.145], [5.055, 3.831, 5.879], [7.073, 1.786, 12.011], [8.515, 0.942, 10.054], [8.08, 2.36, 7.586], [5.374, 6.288, 9.999], [9.37, 5.298, 11.293], [9.295, 6.877, 11.756], [10.437, 7.407, 7.343], [9.74, 1.42, 12.356], [5.292, 5.45, 5.812], [2.692, 6.386, 6.163], [2.789, 0.988, 9.376], [8.342, 5.941, 8.771], [5.045, 6.678, 11.558], [9.51, 5.322, 9.668], [0.071, 2.704, 6.504], [8.96, 0.892, 5.527], [1.97, 4.374, 9.723], [1.925, 9.797, 11.809], [0.331, 4.687, 11.774], [9.776, 8.432, 11.332], [9.948, 10.167, 5.995], [8.339, 5.241, 7.331], [8.464, 3.611, 5.313], [7.543, 1.546, 8.922], [8.598, 9.461, 11.661], [0.642, 8.831, 12.111], [7.764, 0.155, 13.584], [4.161, 2.634, 6.497], [5.199, 0.071, 7.646], [8.218, 5.172, 5.712], [0.951, 0.298, 5.992], [2.693, 2.35, 5.825], [10.4, 7.28, 5.713], [2.547, 5.174, 7.256], [3.906, 0.121, 8.624], [10.28, 8.519, 9.78], [8.208, 7.57, 8.612], [5.4, 6.366, 7.179], [3.919, 6.022, 5.128], [6.625, 0.3, 8.353], [1.715, 1.569, 8.154], [3.531, 1.961, 10.494], [4.995, 1.237, 6.52], [9.597, 8.398, 8.343], [3.162, 4.442, 8.584], [3.12, 7.67, 7.057], [1.366, 6.71, 5.311], [3.689, 7.286, 12.269], [2.697, 4.432, 17.083], [1.84, 9.618, 22.867], [1.841, 6.12, 22.872], [7.868, 0.751, 17.093], [4.144, 4.389, 18.698], [1.838, 2.618, 22.868], [6.684, 9.566, 17.493], [0.233, 6.114, 19.23], [3.95, 0.851, 18.757], [3.23, 8.798, 11.836], [2.658, 0.926, 17.042], [5.328, 6.129, 19.212], [0.149, 4.429, 17.192], [4.245, 4.371, 20.858], [5.464, 4.187, 17.159], [9.495, 4.376, 20.857], [2.991, 7.869, 22.443], [5.39, 9.546, 19.205], [8.128, 9.625, 19.028], [9.498, 7.868, 20.858], [0.261, 7.828, 17.27], [2.987, 0.869, 22.44], [6.766, 0.871, 21.054], [1.476, 6.09, 17.607], [0.405, 9.618, 21.338], [5.656, 6.12, 21.342], [4.077, 7.77, 18.768], [9.197, 7.858, 18.628], [9.492, 0.875, 20.855], [1.52, 4.371, 21.053], [9.531, 9.622, 22.806], [9.529, 2.623, 22.808], [8.271, 6.028, 18.643], [9.533, 6.12, 22.814], [5.218, 8.007, 17.094], [6.124, 9.478, 15.38], [1.385, 9.589, 17.441], [9.378, 4.43, 18.788], [6.77, 4.372, 21.052], [2.883, 2.645, 18.876], [0.168, 2.569, 19.133], [2.802, 7.634, 16.969], [4.241, 0.87, 20.858], [7.092, 6.12, 22.871], [4.282, 9.621, 22.816], [0.138, 9.684, 19.139], [6.479, 2.425, 17.349], [8.237, 0.871, 22.44], [2.849, 6.091, 19.037], [4.282, 6.118, 22.811], [8.241, 7.869, 22.442], [1.525, 7.87, 21.052], [2.988, 4.368, 22.442], [7.089, 2.622, 22.869], [6.772, 7.869, 21.054], [5.652, 2.621, 21.342], [7.091, 9.619, 22.868], [9.27, 0.841, 18.659], [2.856, 9.551, 18.814], [5.653, 9.619, 21.343], [0.119, 0.816, 17.109], [8.01, 8.122, 16.986], [0.402, 2.621, 21.339], [8.168, 2.856, 18.412], [8.239, 4.371, 22.441], [1.516, 0.87, 21.051], [1.463, 2.682, 17.4], [0.404, 6.121, 21.342], [5.397, 2.562, 19.195], [4.08, 8.552, 15.453], [4.247, 7.876, 20.861], [4.279, 2.62, 22.81], [1.597, 2.486, 15.198], [0.048, 1.661, 10.186], [6.603, 6.196, 17.284], [2.47, 0.801, 14.752], [6.392, 2.377, 15.294], [4.166, 10.359, 14.437], [4.346, 2.013, 13.258], [2.064, 9.453, 15.433], [3.956, 7.304, 13.883], [5.29, 0.774, 17.292], [4.216, 3.799, 15.229], [8.089, 8.615, 14.661], [9.125, 1.281, 15.183], [5.977, 0.767, 14.252], [0.713, 2.774, 13.132]]}, "structure_after_r2SCAN": {"cell_angstrom": [10.5, 10.5, 28.0], "elements": "O Si O Si O O O Si Si Si Si O O O O O O O Si O O O O O O O O Si Si O O O Si Si Si Si O O O O O Si O Si Si O O Si O O O Si Si Si O O Si O O O O O O O O O O Si Si O O Si O O O O Hf O Hf O Hf O O O O O O O Hf O O O O Hf O Hf Hf Hf Hf Hf O O O O O O O O Hf Hf O O O O O O O O Hf Hf O O Hf O Hf O O Hf O Hf O Hf O O Hf O Hf O Hf Hf O Hf O O O Na Na Sn O O O O O O Na Na Na Sn Na", "tags": "111000110111011110001100110111010010110011110001111000000001000001000001122112111111121221121221221122221211112111222112122222222112112122121122111111111111111", "positions_angstrom": [[8.111, 4.234, 11.64], [4.039, 2.656, 11.843], [6.815, 2.821, 9.62], [8.991, 2.382, 6.232], [5.299, 9.043, 7.131], [9.316, 6.219, 5.146], [1.946, 0.425, 12.691], [8.366, 0.525, 11.915], [4.609, 7.704, 7.714], [1.901, 4.733, 11.264], [6.894, 3.132, 11.212], [1.82, -0.084, 10.208], [9.418, 9.768, 7.493], [2.744, 3.665, 12.161], [6.9, 5.762, 9.633], [2.431, 6.209, 11.58], [4.31, 5.194, 9.405], [3.86, 3.095, 8.019], [1.38, 1.75, 6.591], [6.755, 5.609, 5.138], [5.367, 3.608, 11.568], [4.886, 7.671, 9.283], [10.026, 8.776, 5.145], [5.055, 3.831, 5.879], [7.107, 1.707, 11.927], [8.548, 0.916, 9.996], [8.08, 2.36, 7.586], [5.389, 6.267, 9.962], [9.37, 5.217, 11.267], [9.314, 6.793, 11.74], [10.437, 7.407, 7.343], [9.718, 1.237, 12.364], [5.292, 5.45, 5.812], [2.692, 6.386, 6.163], [2.76, 0.946, 9.356], [8.342, 5.941, 8.771], [5.061, 6.604, 11.515], [9.506, 5.285, 9.644], [0.071, 2.704, 6.504], [8.96, 0.892, 5.527], [1.963, 4.281, 9.689], [1.935, 9.673, 11.705], [0.318, 4.565, 11.733], [9.806, 8.332, 11.276], [9.948, 10.167, 5.995], [8.339, 5.241, 7.331], [8.464, 3.611, 5.313], [7.549, 1.539, 8.909], [8.616, 9.364, 11.457], [0.655, 8.726, 12.07], [7.657, -0.109, 13.363], [4.161, 2.634, 6.497], [5.199, 0.071, 7.646], [8.218, 5.172, 5.712], [0.951, 0.298, 5.992], [2.693, 2.35, 5.825], [10.4, 7.28, 5.713], [2.547, 5.174, 7.256], [3.906, 0.121, 8.624], [10.359, 8.398, 9.738], [8.208, 7.57, 8.612], [5.4, 6.366, 7.179], [3.919, 6.022, 5.128], [6.625, 0.3, 8.353], [1.715, 1.569, 8.154], [3.479, 1.916, 10.462], [4.995, 1.237, 6.52], [9.597, 8.398, 8.343], [3.162, 4.442, 8.584], [3.12, 7.67, 7.057], [1.366, 6.71, 5.311], [3.654, 7.151, 12.158], [2.712, 4.003, 16.822], [1.844, 9.154, 22.581], [1.845, 5.656, 22.586], [7.866, 0.312, 16.817], [4.148, 3.96, 18.431], [1.843, 2.153, 22.582], [6.699, 9.129, 17.229], [0.229, 5.665, 18.944], [3.965, 0.411, 18.481], [3.234, 8.672, 11.726], [2.651, 0.514, 16.782], [5.334, 5.691, 18.922], [0.151, 3.999, 16.925], [4.249, 3.906, 20.572], [5.486, 3.766, 16.924], [9.499, 3.912, 20.571], [2.995, 7.405, 22.157], [5.396, 9.112, 18.921], [8.128, 9.167, 18.746], [9.503, 7.404, 20.572], [0.243, 7.366, 16.978], [2.992, 0.404, 22.154], [6.77, 0.407, 20.768], [1.481, 5.656, 17.333], [0.409, 9.154, 21.052], [5.66, 5.656, 21.056], [4.083, 7.327, 18.501], [9.19, 7.397, 18.34], [9.496, 0.41, 20.569], [1.524, 3.906, 20.767], [9.536, 9.158, 22.52], [9.534, 2.158, 22.522], [8.262, 5.573, 18.326], [9.537, 5.656, 22.528], [5.22, 7.591, 16.826], [6.081, 9.087, 15.099], [1.359, 9.116, 17.188], [9.376, 3.997, 18.516], [6.774, 3.907, 20.766], [2.902, 2.204, 18.623], [0.168, 2.114, 18.858], [2.778, 7.242, 16.715], [4.246, 0.405, 20.572], [7.096, 5.655, 22.585], [4.286, 9.157, 22.53], [0.132, 9.208, 18.861], [6.499, 2.006, 17.128], [8.241, 0.406, 22.154], [2.847, 5.658, 18.76], [4.286, 5.653, 22.525], [8.246, 7.405, 22.156], [1.529, 7.405, 20.766], [2.992, 3.903, 22.156], [7.093, 2.158, 22.583], [6.776, 7.404, 20.768], [5.656, 2.157, 21.056], [7.095, 9.154, 22.582], [9.277, 0.387, 18.378], [2.865, 9.12, 18.524], [5.657, 9.155, 21.057], [0.11, 0.336, 16.836], [8.008, 7.688, 16.684], [0.406, 2.156, 21.053], [8.195, 2.399, 18.162], [8.244, 3.906, 22.155], [1.52, 0.405, 20.765], [1.456, 2.285, 17.187], [0.408, 5.657, 21.056], [5.41, 2.098, 18.919], [4.045, 8.252, 15.273], [4.251, 7.411, 20.575], [4.283, 2.155, 22.524], [1.47, 2.128, 15.052], [0.075, 1.577, 10.26], [6.594, 5.77, 16.96], [2.373, 0.46, 14.644], [6.462, 2.06, 15.083], [4.104, 10.09, 14.285], [4.357, 1.829, 13.166], [1.994, 9.062, 15.157], [3.869, 7.017, 13.748], [5.29, 0.349, 16.982], [4.301, 3.487, 15.001], [8.039, 8.256, 14.386], [9.141, 0.956, 14.923], [5.919, 0.442, 14.15], [0.694, 2.624, 13.086]]}, "run_times": ["melt and quench of 2 cells with the learned potential PET-MAD, 64 runs (159 atoms): 3,221 to 5,228 s each on 4 vCPUs (AMD EPYC, Intel Xeon).", "r²SCAN relaxation, 124 runs (159 atoms): 97 to 925 s each on 16 vCPUs (AMD EPYC, Intel Xeon).", "HSE06 single point, 4 runs (159 atoms): 355 to 766 s each on 16 vCPUs (AMD EPYC, Intel Xeon)."]}